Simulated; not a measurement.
{"formula": "CuZnNiF6", "space_group": "P4_2nm", "property": "lattice thermal conductivity", "of": {"temperature_K": 300}, "method": {"name": "harmonic phonons by finite displacements in r²SCAN+U", "program": "Our DFT code for the forces and phonopy 4.13 for the interpolation, with our own scripts for the force constants and sums", "known_error": "In our tests of r²SCAN, 11 of 136 crystals with a measured structure had an imaginary mode, and in 7 crystals whose lowest mode was at 20i to 73i cm⁻¹, VASP's lay within 9 cm⁻¹ of it."}, "notes": ["The remaining notes are on the crystal's structure and ground state.", "r²SCAN+U can choose the wrong magnetic order, or give one to a crystal that really has none."], "caution": "The crystal's structure or ground state is in some doubt; see the notes after the results.", "structure": {"cell": {"a": 4.611, "c": 9.516}, "sites": [["Cu", "2a", 0, 0, 0], ["Zn", "2a", 0, 0, 0.3319], ["Ni", "2a", 0, 0, 0.6667], ["F", "4c", 0.1979, 0.1979, 0.829], ["F", "4c", 0.2048, 0.2048, 0.5016], ["F", "4c", 0.1999, 0.1999, 0.1683]], "relaxed_in": "r²SCAN+U (U = 2.4 eV on Ni)", "starting_structure": "a calculated one from the Alexandria database"}, "values": {"conductivity_W_per_m_K": null}, "ground_state": {"method": "r²SCAN+U", "program": "our DFT code", "energy_above_hull_meV_per_atom": 21, "magnetic_order": "ferrimagnetic", "kind_of_order_is_decided_in_this_method": false}, "notes_on_the_results": {"notes": ["No conductivity was calculated, since the Boltzmann equation needs every phonon to be real.", "There are imaginary modes at 1 of the 6 wavevectors that were calculated. The lowest calculated mode is 25i cm⁻¹ at Z. It has 47% of its kinetic energy on F, 22% on Zn, 19% on Ni and 12% on Cu, and moves the atoms mostly perpendicular to c. F moves furthest. So the crystal would probably distort at 0 K, unless zero-point motion prevents it. Heat can make such a structure stable, which harmonic phonons can't show.", "The remaining notes are on the crystal's structure and ground state.", "The magnetic order is undecided, since the lowest states are too close to rank with confidence.", "The crystal has moments on Cu, which has no U, and in our tests on such compounds the gap in r²SCAN+U was typically a third of HSE06's."]}, "run_times": {"this_property": ["Our DFT code, r²SCAN+U single point, 75 runs (spin-polarised): from 38 s (18 atoms, 512 k-points) to 5.0 min (36 atoms, 256 k-points) on 16 vCPUs (AMD EPYC), summing to 4.4 h.", "Our DFT code, PBEsol+U single point, 5 runs (18 atoms, spin-polarised): from 14 s (32 k-points, light settings) to 45 s (192 k-points) on 4 vCPUs (AMD EPYC), summing to 1.8 min.", "Our DFT code, PBEsol+U search for the lowest filling of the orbitals, 2 runs (18 atoms, 16 k-points, spin-polarised, light settings): 12 to 36 s each on 4 vCPUs (AMD EPYC).", "Our DFT code, PBEsol+U relaxation (18 atoms, 75 k-points, spin-polarised, 5 steps): 23 s on 4 vCPUs (AMD EPYC).", "Our DFT code, PBEsol+U single point with band energies (18 atoms, 192 k-points, bands at 60 k-points, spin-polarised): 25 s on 16 vCPUs (AMD EPYC).", "Our DFT code, PBEsol+U single point with band energies (18 atoms, 192 k-points, bands at 18 k-points, spin-polarised): 55 s on 4 vCPUs (AMD EPYC).", "Our DFT code, PBEsol+U DFPT permittivity and Born charges with their ground state (18 atoms, 64 k-points, further k-points of its own for the field's response, spin-polarised): 39 s on 16 vCPUs (AMD EPYC).", "phonopy, phonon spectrum and thermal properties from given force constants (18 atoms): 4 s on 4 vCPUs (AMD EPYC).", "phonopy, phonon density of states from given force constants (18 atoms): 3 s on 4 vCPUs (AMD EPYC).", "Together these used 71 vCPU-hours."]}}